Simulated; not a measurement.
{"molecule": "YO(OH)", "what": "The cross section and rate for the ionisation of hydroxooxoyttrium by electrons, with its polarisability, in the gas", "formula": "HO2Y", "ligands": {"OH": "hydroxo"}, "about": "Each species is calculated as one molecule in vacuum, in its lowest form found. Molecules are chosen to fill series, and some have never been made.", "series": ["The ions of MO(OH), in the gas", "The ions of Y(O)X, in the gas"], "method": {"structure": "The lowest form found of the neutral, a singlet, from starts that the learned potential OrbMol-v2 proposed. It was relaxed in ωB97X-D3(BJ), in PySCF.", "cross_section": "The binary-encounter-Bethe (BEB) model of Kim and Rudd (Phys. Rev. A 50, 3954), a formula with no fitted constant, on the binding and kinetic energies of Hartree–Fock orbitals from PySCF 2.15.1. Those are in def2-TZVP. The level with the largest share (94%) of the orbital that ωB97X-D3(BJ)'s ion lacks is moved to ωB97M-V's vertical ionisation energy, as is any that lies above that, and the others keep Hartree–Fock's energies, which are often too deep. The rates depend strongly on those levels, so they're rougher than the peak. It's the total over all the ions that a collision gives, but leaves out excitation followed by autoionisation. Orbitals of like energies are listed together. Atoms beyond Ne have that basis uncontracted, and SBKJC core potentials, after Huo and Kim (Chem. Phys. Lett. 319, 576). Ionisation from those cores is left out.", "on_G₀W₀'s_levels": "The same sum, on ωB97X-D3(BJ)'s orbitals in that basis, with their binding energies from PySCF's G₀W₀ (density-fitted, by analytic continuation), and with no level moved. Each estimates a band of the photoelectron spectrum, without spin–orbit coupling, though beyond about 20 eV a real band often breaks up into satellites. Levels that DFT puts deeper than 40 eV only keep DFT's energies, and are marked so. A level's make-up is Löwdin's, in the free atoms' orbitals.", "dipole_and_polarisability": "ωB97M-V without its VV10 term, in PySCF, with all electrons in x2c-TZVPPall and diffuse functions. The polarisability is the electronic part alone, from the dipole in small static fields."}, "checks_against_measurements": ["On 1 measured peak cross section of a transition metal's compound, BEB on Hartree–Fock's levels is off by 0.30 Å² (2.0%), but that is too few to judge. BEB on G₀W₀'s levels is off by 9.7%.", "The rates, and the cross sections away from the peak, aren't checked.", "On 23 measured first photoelectron bands of transition metals' compounds (mostly closed shells), G₀W₀ is off by a mean of 0.25 eV (2.6%) and at most 0.7 eV, which passes the limit of 5% that was set beforehand. Their deeper levels aren't checked.", "On 16 measured polarisabilities (of hydrides, halides, three metallocenes and OsO4), ωB97M-V is off by a mean of 0.31 Å³ (3.6%), which passes the limit of 6% that was set beforehand, as do its trends. It had no case like this one, so this counts as unchecked."], "vertical_ionisation_energy_eV": {"ωB97M-V": 8.59, "PBE0-D3(BJ)": 8.57, "r²SCAN-D4": 8.52, "B2GP-PLYP-D3(BJ)": 8.8, "CCSD(T)": 8.74}, "Hartree–Fock_orbitals_[binding_eV,kinetic_eV,electrons]": [[9.9, 51.4, 4], [10.0, 60.3, 2, "moved to the ionisation energy"], [12.1, 55.5, 4], [16.3, 53.3, 2], [27.7, 74.4, 2], [32.4, 63.4, 2], [34.6, 36.3, 2], [35.5, 44.9, 2], [36.6, 42.7, 2], [59.6, 24.1, 2], [556.5, 794.5, 4]], "BEB_cross_section_Å²": {"10 eV": 0.196, "12 eV": 0.856, "15 eV": 2.1, "20 eV": 3.88, "30 eV": 6.07, "50 eV": 8.04, "70 eV": 8.63, "100 eV": 8.58, "200 eV": 7.09, "500 eV": 4.31, "1000 eV": 2.64}, "its_peak": {"eV": 82, "Å²": 8.69}, "BEB_rate_coefficient_for_Maxwellian_electrons_m³_per_s": {"kT = 2 eV": {"value": 4.2e-16, "with_the_methods'_highest_and_lowest_ionisation_energies": [3.9e-16, 4.3e-16]}, "kT = 3 eV": {"value": 2.8e-15, "with_the_methods'_highest_and_lowest_ionisation_energies": [2.7e-15, 2.8e-15]}, "kT = 5 eV": {"value": 1.5e-14, "with_the_methods'_highest_and_lowest_ionisation_energies": [1.5e-14, 1.5e-14]}, "kT = 10 eV": {"value": 6.6e-14, "with_the_methods'_highest_and_lowest_ionisation_energies": [6.5e-14, 6.7e-14]}}, "on_G₀W₀'s_levels": {"G₀W₀_levels_[binding_eV,kinetic_eV,electrons,make-up]": [[8.6, 62.7, 2, "84% O 2p"], [9.0, 52.3, 4, "81% O 2p"], [10.7, 55.8, 4, "89% O 2p"], [15.0, 55.1, 2, "70% O 2p"], [23.1, 78.9, 2, "73% O 2s"], [28.3, 71.5, 2, "65% O 2s"], [32.0, 37.7, 6, "89% Y 4p"], [52.6, 24.2, 2, "97% Y 4s", "DFT's"], [520.3, 793.9, 4, "100% O 1s", "DFT's"]], "BEB_cross_section_Å²": {"10 eV": 0.395, "12 eV": 1.35, "15 eV": 2.8, "20 eV": 4.79, "30 eV": 7.18, "50 eV": 9.35, "70 eV": 9.93, "100 eV": 9.79, "200 eV": 8.0, "500 eV": 4.82, "1000 eV": 2.95}, "its_peak": {"eV": 78, "Å²": 9.97}, "BEB_rate_coefficient_for_Maxwellian_electrons_m³_per_s": {"kT = 2 eV": 6.1e-16, "kT = 3 eV": 3.8e-15, "kT = 5 eV": 1.9e-14, "kT = 10 eV": 8e-14}, "agreement": "Its first level, at 8.64 eV, is 1% above ωB97M-V's vertical ionisation energy. Its peak is 15% above that on Hartree–Fock's levels, and its rate at kT = 3 eV is 36% above theirs."}, "in_ωB97M-V": {"dipole_moment_D": 6.63, "mean_polarisability_Å³": 6.28}, "atoms_in_ωB97X-D3(BJ)_Å": "Y 0.000 0.000 0.000; O -1.483 -0.657 -0.821; O -0.043 0.316 2.041; H -0.585 0.254 2.825", "run_times": ["ωB97X-D3(BJ) relaxations of a neutral species, with its vibrations, and its single points in four functionals and with spin–orbit coupling, and its ions at that structure, its Hartree–Fock orbitals and its dipole in small fields, in PySCF (4 atoms): 196 s on 4 vCPUs (AMD EPYC).", "ωB97X-D3(BJ) single points of a neutral and its cation, with the neutral's Hartree–Fock orbitals and G0W0 levels, in PySCF (4 atoms): 17 s on 4 vCPUs (AMD EPYC)."]}